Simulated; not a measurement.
{"formula": "Ba3Be2[B4O9(OH)](BO3)", "space_group": "Cm", "property": "relaxed structure and formation energy", "method": {"name": "r²SCAN", "program": "dft", "known_error": "On oxides and halides in our tests, it missed measured formation enthalpies by 0.07 eV per atom and volumes by 1% on average. Its competing phases and elements may have used any of our builds. Put on one zero, their energies agreed within 0.13 meV per atom in nine of ten, but about one magnetic run in fifty ended in another state."}, "notes": ["A learned potential took the relaxation's first steps, and DFT finished it. No distortion of lower symmetry was looked for, except any that an order of spins or orbitals brings, so the crystal may be unstable against one.", "The hull is built from a list of measured and predicted phases of these elements, in the same method. Most of those were relaxed by a learned potential and then loosely by DFT, which in a few left the potential's cell as it was.", "A label such as Ba1 counts that element's sites, in the structure's order.", "Our list of phases has no other structure of this formula, so none was compared.", "The relaxed crystal is itself among the listed phases, one from the Materials Project.", "The gap in r²SCAN is typically 20 to 30% too narrow, by our tests."], "values": {"formation_energy_eV_per_atom": -2.8, "energy_above_hull_meV_per_atom": 36, "cohesive_energy_eV_per_atom": 6.3, "band_gap_eV": 4.03, "gap_is_direct": true, "least_direct_gap_eV": 4.03, "density_g_per_cm3": 3.92, "volume_Å3_per_atom": 12.25, "magnetic_order": "none", "dimensions_of_bonding": 3, "is_polar": true, "nearest_neighbours_Å": {"H–O": 0.97, "B–O": 1.35, "Be–O": 1.57, "Ba–O": 2.59}, "neighbours": {"Ba1 and Ba2": "9 O at 2.59 to 3.06 Å", "Be": "4 O at 1.57 to 1.79 Å [BeO₄ tetrahedron, uneven bonds, angles 100 to 116°]", "H": "1 O at 0.97 Å", "B1, B3 and B4": "3 O at 1.35 to 1.42 Å", "B2": "4 O (1 at 1.43, 2 at 1.47 and 1 at 1.57 Å)", "O1 and O7": "1 B at 1.38 to 1.39 Å and 3 Ba at 2.59 to 2.78 Å", "O2 and O5": "2 B at 1.40 to 1.47 Å (126 to 128° apart) and 2 Ba at 2.93 to 3.06 Å", "O3": "1 H at 0.97 Å, 1 B at 1.57 Å and 2 Be at 1.79 Å", "O4, O6 and O8": "1 B at 1.35 to 1.37 Å, 1 Be at 1.57 to 1.61 Å and 2 Ba at 2.79 to 2.96 Å"}, "shortest_distances_of_other_pairs_Å": {"Be–Be": 3.02, "Ba–B": 3.02, "Ba–Be": 3.38}, "lowest_mixture_of_other_formulas": [{"formula": "Ba3B6O11(OH)2", "space_group": "Pc", "share_of_atoms": 0.5, "formation_energy_eV_per_atom": -2.697, "structure_is_from": "the Materials Project"}, {"formula": "Ba2Be2O(BO3)2", "space_group": "P-6c2", "share_of_atoms": 0.271, "formation_energy_eV_per_atom": -2.994, "structure_is_by_analogy": true}, {"formula": "BaBe2(BO3)2", "space_group": "Fddd", "share_of_atoms": 0.229, "formation_energy_eV_per_atom": -2.952, "structure_is_from": "the Materials Project"}], "energy_above_that_mixture_meV_per_atom": 36}, "structure": {"cell": {"a": 8.767, "b": 10.639, "c": 6.719, "beta": 110.26}, "sites": [["Ba", "2a", 0, 0, 0], ["Ba", "4b", 0.2109, 0.2167, 0.57], ["Be", "4b", 0.4317, 0.142, 0.151], ["H", "2a", 0.6039, 0, 0.2004], ["B", "2a", 0.4507, 0, 0.4882], ["B", "2a", 0.577, 0, 0.8907], ["B", "2a", 0.9708, 0, 0.5381], ["B", "4b", 0.1669, 0.275, 0.0218], ["O", "2a", 0.0633, 0, 0.4069], ["O", "2a", 0.4419, 0, 0.6953], ["O", "2a", 0.5058, 0, 0.0755], ["O", "4b", 0.0667, 0.2626, 0.1353], ["O", "4b", 0.1794, 0.3878, 0.9198], ["O", "4b", 0.2565, 0.1749, 0.9973], ["O", "4b", 0.4336, 0.3875, 0.6135], ["O", "4b", 0.4498, 0.1127, 0.3928]], "relaxed_in": "r²SCAN", "before_relaxation": {"source": "a calculated one from the Materials Project", "space_group": "Cm", "cell": {"a": 8.862, "b": 10.723, "c": 6.846, "beta": 109.99}, "sites": [["Ba", "2a", 0, 0, 0], ["Ba", "4b", 0.2084, 0.2164, 0.5653], ["Be", "4b", 0.4313, 0.1424, 0.1441], ["H", "2a", 0.6027, 0, 0.179], ["B", "2a", 0.4512, 0, 0.4769], ["B", "2a", 0.5733, 0, 0.8769], ["B", "2a", 0.9687, 0, 0.5429], ["B", "4b", 0.167, 0.2766, 0.0166], ["O", "2a", 0.0522, 0, 0.4025], ["O", "2a", 0.4418, 0, 0.6819], ["O", "2a", 0.5011, 0, 0.0603], ["O", "4b", 0.0711, 0.2653, 0.1346], ["O", "4b", 0.1754, 0.3877, 0.9088], ["O", "4b", 0.2583, 0.1771, 0.9932], ["O", "4b", 0.4364, 0.3872, 0.6223], ["O", "4b", 0.4492, 0.1127, 0.3824]]}}, "notes_on_the_results": {"notes": ["Through its 9 O, Ba1 shares edges with 6 Ba and 4 B, and corners with 4 Be and 3 B. Through its 9 O, Ba2 shares edges with 6 Ba, 1 Be and 3 B, and corners with 2 Be and 5 B. Through its 4 O, Be shares an edge with 1 Ba, and corners with 4 Ba, 1 Be (Be–O–Be 116°) and 4 B. Through their 3 O, B1 and B4 each share edges with 2 Ba, and corners with 2 Ba, 2 Be and 1 B (B–O–B 126 to 128°). Through its 4 O, B2 shares an edge with 1 Ba, and corners with 4 Ba, 2 Be and 3 B (B–O–B 126 to 128°). Through its 3 O, B3 shares edges with 3 Ba, and corners with 3 Ba.", "The formation energy is relative to bcc Ba, hcp Be, H₂ molecules, α-rhombohedral B and O₂ molecules.", "No moments survive from a start with parallel spins.", "The band gap is direct, at Γ."]}, "run_times": {"relaxation_and_ground_state": ["The learned potential PET-MAD, first guess at the structure, which DFT may not use (24 atoms): 14 s on 4 vCPUs (AMD EPYC).", "r²SCAN single point (24 atoms, 36 k-points, spin-polarised): 37 s on 4 vCPUs (Intel Xeon).", "r²SCAN single point (24 atoms, 144 k-points): 14 s on 16 vCPUs (Intel Xeon).", "r²SCAN relaxation (24 atoms, 36 k-points, 7 steps): 12 s on 16 vCPUs (Intel Xeon).", "r²SCAN single point with band energies (24 atoms, 36 k-points, bands at 91 k-points): 10 s on 16 vCPUs (AMD EPYC).", "r²SCAN single point with band energies (24 atoms, 36 k-points, bands at 5 k-points): 23 s on 4 vCPUs (Intel Xeon).", "Together these used 15 vCPU-minutes."]}}